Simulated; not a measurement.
{"formula": "Cs2GeOSeS", "space_group": "C2/m", "property": "relaxed structure and formation energy", "method": {"name": "r²SCAN+rVV10", "program": "dft"}, "notes": ["The hull is built from a list of measured and predicted phases of these elements, in the same method. Most of those were relaxed by a learned potential and then loosely by DFT, which in a few left the potential's cell as it was.", "A label such as Cs1 counts that element's sites, in the structure's order.", "Our list of phases has no other structure of this formula, so none was compared.", "The gap in r²SCAN+rVV10 is typically 20 to 30% too narrow, by our tests."], "structure": {"cell": {"a": 13.981, "b": 7.045, "c": 9.975, "beta": 129.52}, "sites": [["Cs", "4i", 0.0651, 0, 0.3231], ["Cs", "4i", 0.2677, 0, 0.166], ["Ge", "4i", 0.3963, 0, 0.8354], ["O", "4g", 0, 0.3182, 0], ["Se", "4i", 0.4034, 0, 0.6123], ["S", "4i", 0.2167, 0, 0.7702]], "relaxed_in": "r²SCAN+rVV10", "before_relaxation": {"source": "a calculated one from the Open Quantum Materials Database", "space_group": "C2/m", "cell": {"a": 14.297, "b": 7.171, "c": 10.154, "beta": 128.53}, "sites": [["Cs", "4i", 0.0702, 0, 0.3409], ["Cs", "4i", 0.2879, 0, 0.182], ["Ge", "4i", 0.3963, 0, 0.8418], ["O", "4g", 0, 0.3191, 0], ["Se", "4i", 0.3961, 0, 0.6128], ["S", "4i", 0.2223, 0, 0.7855]]}}, "values": {"formation_energy_eV_per_atom": -1.409, "energy_above_hull_meV_per_atom": 17, "cohesive_energy_eV_per_atom": 3.78, "band_gap_eV": 2.97, "gap_is_direct": false, "least_direct_gap_eV": 3.04, "density_g_per_cm3": 4.08, "volume_Å3_per_atom": 31.58, "magnetic_order": "none", "dimensions_of_bonding": 3, "is_polar": false, "nearest_neighbours_Å": {"Ge–O": 1.85, "Ge–S": 2.16, "Ge–Se": 2.29, "Cs–S": 3.42}, "neighbours": {"Cs1": "2 S at 3.42 and 3.51 Å, 2 O at 3.54 Å and 3 Se (2 at 3.56 and 1 at 3.65 Å)", "Cs2": "3 S (1 at 3.54 and 2 at 3.56 Å), 2 Se at 3.56 and 3.62 Å and 2 O at 3.73 Å", "Ge": "2 O at 1.85 Å (88° apart), 1 S at 2.16 Å and 1 Se at 2.29 Å [GeO₂SSe tetrahedron, angles 88 to 118°]", "O": "2 Ge at 1.85 Å (92° apart) and 4 Cs (2 at 3.54 and 2 at 3.73 Å)", "Se": "1 Ge at 2.29 Å and 5 Cs (3 at 3.56, 1 at 3.62 and 1 at 3.65 Å)", "S": "1 Ge at 2.16 Å and 5 Cs at 3.42 to 3.56 Å"}, "shortest_distances_of_other_pairs_Å": {"Ge–Ge": 2.66}, "lowest_mixture_of_other_formulas": [{"formula": "Cs4GeSe4", "space_group": "P-43n", "share_of_atoms": 0.375, "formation_energy_eV_per_atom": -1.231, "structure_is_by_analogy": true}, {"formula": "Cs2Ge4O9", "space_group": "P6_3/m", "share_of_atoms": 0.278, "formation_energy_eV_per_atom": -1.959, "structure_is_by_analogy": true}, {"formula": "Cs2GeS3", "space_group": "C2/m", "share_of_atoms": 0.222, "formation_energy_eV_per_atom": -1.163, "structure_is_by_analogy": true}, {"formula": "Cs4GeS4", "space_group": "P-43n", "share_of_atoms": 0.125, "formation_energy_eV_per_atom": -1.289, "structure_is_by_analogy": true}], "energy_above_that_mixture_meV_per_atom": 17}, "notes_on_the_results": {"notes": ["DFT reaches this structure both by itself and after a learned potential has taken the relaxation's first steps. No distortion of lower symmetry was looked for, except any that an order of spins or orbitals brings, so the crystal may be unstable against one.", "Through its 2 O, 1 Se and 1 S, Ge shares an edge with 1 Ge. That count leaves out Cs.", "The formation energy is relative to bcc Cs, diamond Ge, O₂ molecules, trigonal Se and orthorhombic S₈.", "No moments survive from a start with parallel spins.", "The band gap is indirect, from the zone-boundary point k = (1, 0, 0) to Γ. The least direct gap lies at Γ. Here k is in the reciprocal axes of the conventional cell."], "on_the_method": {"known_error": "On compounds with a large volume per atom in our tests, it missed measured formation enthalpies by 0.06 eV per atom and volumes by 1.7% on average. Its competing phases and elements may have used any of our builds. Put on one zero, their energies agreed within 0.13 meV per atom in nine of ten, but about one magnetic run in fifty ended in another state."}}, "run_times": {"relaxation_and_ground_state": ["The learned potential PET-MAD, first guess at the structure, which DFT may not use (12 atoms): 11 s on 4 vCPUs (AMD EPYC).", "r²SCAN+rVV10 single point, 2 runs (12 atoms, spin-polarised): 28 s (24 k-points) and 34 s (36 k-points) on 4 vCPUs (Intel Xeon).", "r²SCAN+rVV10 single point (12 atoms, 108 k-points): 14 s on 16 vCPUs (Intel Xeon).", "r²SCAN+rVV10 relaxation, 2 runs (12 atoms, 6 steps): 9 s (36 k-points) and 12 s (18 k-points) on 16 vCPUs.", "r²SCAN+rVV10 single point with band energies (12 atoms, 36 k-points, bands at 61 k-points): 15 s on 16 vCPUs (Intel Xeon).", "r²SCAN+rVV10 single point with band energies (12 atoms, 36 k-points, bands at 10 k-points): 19 s on 4 vCPUs (Intel Xeon).", "Together these used 19 vCPU-minutes."]}}